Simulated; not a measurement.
{"formula": "PdSeO3", "space_group": "P2_1/m", "property": "self-trapping of a carrier as a small polaron", "of": {"carrier": "hole"}, "method": {"name": "r²SCAN+rVV10 supercell at one k-point, searched from several distortions in PBEsol, with the carrier's self-interaction avoided by taking its energy from an orbital of the distorted, neutral cell and its forces from a run with a twentieth of it", "program": "VASP 6.6.1, with our DFT code for the permittivities", "known_error": "In 34 cases in oxides and halides, of which only three were free holes, it agreed with measurement on whether a carrier traps itself."}, "notes": ["A starting distortion around a single atom was calculated for Pd, O and Se. Much of the valence-band top lies on Pd.", "The remaining notes are on the crystal's structure and ground state.", "In our tests on compounds of Rh, Ir, Pd, Pt or Au with oxygen or a halogen, the gap in r²SCAN+rVV10 was typically 30 to 50% narrower than HSE06's, which may itself be too wide."], "values": {"trapping_energy_eV": 0.0}, "structure": {"cell": {"a": 3.87, "b": 6.385, "c": 6.112, "beta": 96.4}, "sites": [["Pd", "2a", 0, 0, 0], ["Se", "2e", 0.4376, 0.25, 0.6696], ["O", "2e", 0.2926, 0.25, 0.9411], ["O", "4f", 0.2966, 0.5395, 0.2901]], "relaxed_in": "r²SCAN+rVV10", "starting_structure": "a measured one from the Crystallography Open Database"}, "ground_state": {"method": "r²SCAN+rVV10", "program": "our DFT code", "energy_above_hull_meV_per_atom": 5, "magnetic_order": "none"}, "notes_on_the_results": {"notes": ["The supercell has 60 atoms, and its images lie 9.9 Å apart. In that cell, at one mean-value k-point, away from Γ, VASP relaxed seven starting distortions with PBEsol, in which none bound the hole, and then the likeliest of them with r²SCAN+rVV10. In r²SCAN+rVV10, at that k-point, the undistorted cell's highest filled orbital is 87% on Pd and 13% on O, counting only what lies within spheres about the atoms.", "No self-trapped hole was found. From the likeliest starting structure it spread too far to count as localised in both functionals, even when the forces that it exerts on the atoms were artificially increased. So the trapping energy is given as 0. A large polaron, wider than the cell, isn't ruled out."]}, "run_times": {"this_property": ["Our DFT code, r²SCAN single point, 2 runs (10 atoms): 4 s (60 k-points) and 9 s (240 k-points) on 4 vCPUs (Intel Xeon 6975P-C).", "Our DFT code, r²SCAN single point with band energies, 3 runs (10 atoms, 60 k-points): from 6 s (bands at 29 k-points) to 31 s (bands at 144 k-points) on 4 vCPUs (Intel Xeon), summing to 49 s.", "Our DFT code, r²SCAN DFPT Γ-point phonons, permittivity and Born charges with their ground state (10 atoms, 108 k-points, further k-points of its own for the field's response): 64 s on 4 vCPUs (AMD EPYC 9R45).", "pydefect, finite-size charge corrections, 2 runs: 2 s each on 4 vCPUs (AMD EPYC)."]}}